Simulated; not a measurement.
{"formula": "W2CrB2", "space_group": "P4/mbm", "property": "orbital make-up of the electronic states", "method": {"name": "r²SCAN, with Löwdin's projections of the states", "program": "our DFT code", "known_error": "In our tests on 61 crystals, our DFT code and VASP agreed within 0.05 eV on a centre and 1 point on a share nine times in ten, but another choice of orbitals often changes a share by 10 to 60% of itself, and typically moves a centre by 0.1 eV, or by 0.3 for an early metal's d and 0.7 for a metal's p."}, "notes": ["Our DFT code projects the states on free atoms' orbitals, made orthogonal by Löwdin's method, and our own script averages over energy, so counts and shares are approximate.", "A shell's centre is the mean energy of the middle 80% of its filled states, over all its element's atoms, and its marks are the means around their 10% and 90% points. Its count includes its share of the bonds, so a formally empty shell has one too.", "Energies are from the Fermi level, and states are counted down to −17 eV. A shell may have gaps between its marks, so its centre is a mean and needn't be a level. Weight in a distant band can pull a mark far out, and the centre too.", "Densities of states are of both spins, and are converged to about 5%, except beside narrow peaks and in dips. Those at the Fermi level are averaged over about 0.1 eV, so beside a steep edge they take in its tail.", "The rest of the states lies in shells that aren't named, such as most elements' outer s, or in no orbital, as between the atoms. Most metals' empty p shells aren't projected on, so their neighbours' counts and shares take in part of that weight.", "These states are calculated without spin–orbit coupling, which would split W 5d.", "The remaining notes are on the crystal's structure and ground state.", "r²SCAN can give a metal moments that are too large, or that the real one lacks, and can choose the wrong order."], "structure": {"cell": {"a": 5.812, "c": 3.123}, "sites": [["W", "4g", 0.1768, 0.6768, 0], ["Cr", "2b", 0, 0, 0.5], ["B", "4h", 0.3848, 0.8848, 0.5]], "relaxed_in": "r²SCAN", "starting_structure": "a calculated one, made by putting other elements into a structure from the Materials Project or the Crystallography Open Database and relaxing it with the learned potential PET-OMat"}, "values": {"filled_shells": {"W 5d": {"electrons_per_atom": 4.9, "centre_eV": -4.19, "lower_mark_eV": -8.1, "upper_mark_eV": -1.3}, "Cr 3d": {"electrons_per_atom": 5.1, "centre_eV": -2.65, "lower_mark_eV": -5.7, "upper_mark_eV": -0.5}, "B 2p": {"electrons_per_atom": 2.6, "centre_eV": -5.26, "lower_mark_eV": -8.9, "upper_mark_eV": -2.7}}, "states_at_the_fermi_level_per_eV_per_atom": 0.47, "mean_states_per_eV_per_atom_in_ranges_from_the_fermi_level": {"−1.5 to 0 eV": 0.37, "−0.3 to 0 eV": 0.46, "0 to 0.3 eV": 0.48, "0 to 1.5 eV": 0.66}, "shares_at_the_fermi_level_percent": {"Cr 3d": 49, "W 5d": 42, "B 2p": 6, "the rest": 3}, "states_at_the_fermi_level_per_eV_per_atom_of_its_element": {"W 5d": 0.5, "Cr 3d": 1.16, "B 2p": 0.07}}, "ground_state": {"method": "r²SCAN", "program": "our DFT code", "energy_above_hull_meV_per_atom": 0, "magnetic_order": "antiferromagnetic"}, "notes_on_the_results": {"notes": ["Within 1.5 eV of the Fermi level the density of states, per eV and atom and averaged over about 0.1 eV, is highest (0.94) at +1.40 eV. Within 1.5 eV of the Fermi level it is lowest (0.24) at −1.35 eV."]}, "run_times": {"this_property": ["Our DFT code, r²SCAN single point with density of states (40 atoms, 108 k-points, 864-point k-mesh for the density of states, spin-polarised): 2.4 min on 16 vCPUs (AMD EPYC)."]}}